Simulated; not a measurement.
{"formula": "MnFeAl2", "space_group": "I4/mmm", "property": "surface energy and work function", "of": {"face": "(1 0 1)", "terminations": ["Mn, with Al at 0.85 Å beneath it as cut", "Al, with Fe at 0.85 Å beneath it as cut"]}, "method": {"name": "r²SCAN on a slab", "program": "dft", "known_error": "In our r²SCAN tests on four faces of Fe and Ni, work functions were 0.25 to 1.0 eV too low, and Fe's mean surface energy matched measurement; other magnets' are untested."}, "notes": ["The slab was started in the crystal's magnetic order, and no other was tried at the face.", "The surface stress is rough: in our test on one face of a metal, it went from 0.8 to 1.9 N/m with the mesh and the thickness.", "The moments are sizes, for each element's outermost atoms, however deep those lie. Each is within a sphere whose radius is about 0.4 of its atom's shortest bond, so a change in that bond at the face changes the value by that alone.", "The cut breaks 25.3 Mn–Al (2.65 Å), 12.7 Al–Al (2.69 Å), 12.7 Fe–Al (2.65 Å) and 12.7 Mn–Fe (2.69 Å) bonds per nm², for the two new faces together.", "The slab's two sides differ, so its energy and stress are their means, and any pair of numbers is in the order of the terminations.", "The slab is bare and stoichiometric. A learned potential (PET-OMat) chose its cut and starting positions, from which r²SCAN relaxed it, with its middle held. A reconstruction may have been missed, and no other thickness was tried.", "The remaining notes are on the crystal's structure and ground state.", "r²SCAN can give a metal moments that are too large, or that the real one lacks, and can choose the wrong order."], "values": {"mean_surface_energy_J_per_m2": 2.08, "work_function_eV": [3.54, 4.48], "mean_tensile_surface_stress_averaged_over_directions_N_per_m": 2.0, "outer_atoms_move_out_from_slab_middle_A": [{"Mn": -0.02}, {"Al": 0.0}], "moment_within_spheres_of_topmost_atoms_μB": [{"Mn": 3.93, "Fe": 2.52}, {"Mn": 3.23, "Fe": 2.49}], "their_moment_within_spheres_in_the_crystal_μB": [{"Mn": 3.24, "Fe": 2.45}, {"Mn": 3.24, "Fe": 2.45}]}, "structure": {"cell": {"a": 3.808, "c": 7.377}, "sites": [["Mn", "2a", 0, 0, 0], ["Fe", "2b", 0, 0, 0.5], ["Al", "4d", 0, 0.5, 0.25]], "relaxed_in": "r²SCAN", "starting_structure": "a calculated one from the Alexandria database", "slab": {"atoms": 32, "thickness_A": 13.5, "surface_cell": {"a": 3.81, "b": 8.3, "gamma": 90.0}}}, "ground_state": {"method": "r²SCAN", "program": "dft", "energy_above_hull_meV_per_atom": 0, "magnetic_order": "antiferromagnetic"}, "notes_on_the_results": {"notes": ["Another cut of this face gives 2.02 J/m²."]}, "run_times": {"this_property": ["The learned potential PET-OMat, first guess at the structure, which DFT may not use (8 atoms): 13 s on 4 vCPUs (AMD EPYC).", "The learned potential PET-OMat, screening and relaxations of candidate slabs, 3 runs (at most 96 atoms): from 35 s (1 face) to 1.9 min (13 faces) on 16 vCPUs, summing to 3.1 min.", "r²SCAN relaxation in a fixed cell, 5 runs (spin-polarised, cell with vacuum): from 28 s (16 atoms, 100 k-points, 5 steps) to 2.4 min (32 atoms, 49 k-points, 8 steps) on 16 vCPUs, summing to 6.5 min.", "r²SCAN single point, 9 runs (spin-polarised): from 9 s (8 atoms, 2,025 k-points) to 1.9 min (32 atoms, 105 k-points, cell with vacuum) on 16 vCPUs, summing to 7.3 min.", "Together these used 4.5 vCPU-hours.", "These runs were for 5 cuts of its faces together."]}}